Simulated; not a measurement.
{"formula": "SbN2H6F5", "space_group": "Pnma", "property": "Bader charges", "method": {"name": "r²SCAN+rVV10, with Bader's analysis of the density", "program": "our DFT code", "known_error": "In our tests on over 100 crystals, our DFT code's and VASP's mean charges of an element differed by 0.01 e in the median, and by about 0.3 e at most, in perchlorates, where our DFT code's match a calculation with all the electrons."}, "notes": ["A Bader charge is not an oxidation state: in a salt it's usually smaller, and in an alloy it also counts how the atoms share the space.", "Our own script averages the atoms' charges, and gives any maximum of the density on a bond between two like atoms of a non-metal or metalloid to those atoms.", "The values leave out spin–orbit coupling.", "The remaining notes are on the crystal's structure and ground state.", "In a crystal of molecules, the gap in r²SCAN+rVV10 was typically 35 to 45% narrower than by G₀W₀ in our tests."], "values": {"mean_charges_e": {"Sb": 2.23, "N": -0.83, "H": 0.55, "F": -0.78}, "mean_basin_volumes_Å3": {"Sb": 17.8, "N": 11.1, "H": 1.9, "F": 14.3}}, "structure": {"cell": {"a": 5.515, "b": 12.684, "c": 7.02}, "sites": [["Sb", "4c", 0.0803, 0.25, 0.0154], ["N", "8d", 0.1003, 0.0356, 0.5109], ["H", "8d", 0.0816, 0.0951, 0.4119], ["H", "8d", 0.0991, 0.0652, 0.6516], ["H", "8d", 0.2589, -0.0065, 0.4802], ["F", "4c", 0.3956, 0.25, 0.8907], ["F", "8d", 0.066, 0.0891, 0.8682], ["F", "8d", 0.2448, 0.1486, 0.2001]], "relaxed_in": "r²SCAN+rVV10", "starting_structure": "a measured one from the Crystallography Open Database"}, "ground_state": {"method": "r²SCAN+rVV10", "program": "our DFT code", "energy_above_hull_meV_per_atom": 81, "magnetic_order": "none"}, "run_times": {"this_property": ["Our DFT code, r²SCAN+rVV10 single point with Bader charges (56 atoms, 80 k-points): 43 s on 16 vCPUs (Intel Xeon)."]}}